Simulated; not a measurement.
{"formula": "SrSnTa2O7", "space_group": "I-4m2", "property": "orbital make-up of the electronic states", "method": {"name": "r²SCAN, with Löwdin's projections of the states", "program": "our DFT code", "known_error": "In our tests on 61 crystals, our DFT code and VASP agreed within 0.05 eV on a centre and 1 point on a share nine times in ten, but another choice of orbitals often changes a share by 10 to 60% of itself, and typically moves a centre by 0.1 eV, or by 0.3 for an early metal's d and 0.7 for a metal's p."}, "notes": ["Our DFT code projects the states on free atoms' orbitals, made orthogonal by Löwdin's method, and our own script averages over energy, so counts and shares are approximate.", "A shell's centre is the mean energy of the middle 80% of its filled states, over all its element's atoms, and its marks are the means around their 10% and 90% points. Its count includes its share of the bonds, so a formally empty shell has one too.", "What a shell has below the lowest energy that is counted, as in the 2s bands of N, O and F, is left out, so its count can be short.", "Energies are from the valence-band top, and states are counted down to −12 eV, or −17 for Sn 5s. A shell may have gaps between its marks, so its centre is a mean and needn't be a level. Weight in a distant band can pull a mark far out, and the centre too.", "The shares of the highest filled and the lowest empty state are means over any states that are degenerate with them. Those within 0.3 eV can differ, since a flatter band nearby can outweigh that state.", "The rest of the states lies in shells that aren't named, such as most elements' outer s, or in no orbital, as between the atoms. Most metals' empty p shells aren't projected on, so their neighbours' counts and shares take in part of that weight.", "The empty d shell of Sr is projected on for the shares, and not for the counts.", "The d shell of Sr is wide enough to take in part of the neighbours' states, so its weight in the filled states can be too high.", "These states are calculated without spin–orbit coupling, which would split Sn 5p and Ta 5d."], "values": {"filled_shells": {"Sn 5s": {"electrons_per_atom": 1.8, "centre_eV": -4.88, "lower_mark_eV": -7.9, "upper_mark_eV": -0.7}, "Sn 5p": {"electrons_per_atom": 0.9, "centre_eV": -4.92, "lower_mark_eV": -6.5, "upper_mark_eV": -2.8}, "Ta 5d": {"electrons_per_atom": 2.3, "centre_eV": -5.76, "lower_mark_eV": -7.4, "upper_mark_eV": -3.9}, "O 2p": {"electrons_per_atom": 5.0, "centre_eV": -4.36, "lower_mark_eV": -6.8, "upper_mark_eV": -2.5}}, "shares_within_0.3_eV_of_the_valence_band_top_percent": {"O 2p": 50, "Sn 5s": 41, "Ta 5d": 6, "Sn 5p": 1, "the rest": 2}, "shares_within_0.3_eV_of_the_conduction_band_bottom_percent": {"Ta 5d": 94, "O 2p": 3, "Sr 4d": 2, "the rest": 1}, "shares_of_the_highest_filled_state_percent": {"O 2p": 51, "Sn 5s": 42, "Ta 5d": 6, "the rest": 1}, "shares_of_the_lowest_empty_state_percent": {"Ta 5d": 96, "Sr 4d": 4}}, "structure": {"cell": {"a": 3.952, "c": 20.946}, "sites": [["Sr", "2a", 0, 0, 0], ["Sn", "2c", 0, 0.5, 0.25], ["Ta", "4e", 0, 0, 0.4007], ["O", "2b", 0, 0, 0.5], ["O", "4e", 0, 0, 0.3099], ["O", "4f", 0, 0.5, 0.0915], ["O", "4f", 0, 0.5, 0.5879]], "relaxed_in": "r²SCAN", "starting_structure": "a calculated one from the Alexandria database"}, "ground_state": {"method": "r²SCAN", "program": "our DFT code", "energy_above_hull_meV_per_atom": 126, "magnetic_order": "none"}, "notes_on_the_results": {"notes": ["The remaining notes are on the crystal's structure and ground state.", "At its size, the gap in r²SCAN is typically 20 to 40% too narrow, by our tests, and can be under half the real one."]}, "run_times": {"this_property": ["Our DFT code, r²SCAN single point with density of states, 2 runs (11 atoms, 8×8×8 k-mesh, 14×14×14 k-mesh for the density of states): 29 to 30 s each on 16 vCPUs (AMD EPYC).", "Of these, the runs added for the analysis of the shells (methods run: r²SCAN) used 8.0 vCPU-minutes.", "Of these, the runs added for the analysis of the band edges (methods run: r²SCAN) used 7.7 vCPU-minutes.", "A calculation may also rest on runs that weren't added for it."]}}